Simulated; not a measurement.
{"property": "migration barrier of a dopant or an impurity", "host": "TiC", "host_structure": "rock-salt", "guest": "B", "defect": "B on a site of C, paired with a vacancy of C", "definition": "The highest point of the lowest path that was found on which the guest can travel without end in at least one direction, counted from the defect's lowest form (a form is a relaxed local minimum). As for diffusion in equilibrium, the path needn't pass through that form, though a guest that starts there has to get out of it first. Only paths on which the vacancy stays within 4.4 Å of the guest's site count, so the path has any way that the vacancy needs round the guest as well as their exchange. At most one host atom may be on a site of another element, and it has to stay near the guest. It leaves out the energy to form the vacancy.", "method": "Plane-wave PAW DFT in our DFT code, on the host's r²SCAN lattice, with the supercell fixed and all atoms free. Forms were relaxed from many starts and joined by climbing-image elastic bands, in r²SCAN at 420 eV, in 128 sites with 2×2×2 k-points. In all it took 22 relaxations and 28 bands in r²SCAN. r²SCAN's barrier is from single points on the deciding structures, at 520 eV with 4×4×4 k-points. It has no spin polarisation. There is no zero-point, thermal, spin–orbit or added dispersion term.", "known_errors": "r²SCAN missed 10 measured activation energies of solutes in Cu and Al by 0.23 eV on average (at worst 0.56 too low). No other host was checked. The search can miss a lower form or path. A second one, with other random starts and twice the effort, moved 3 of 97 barriers by over 0.1 eV. VASP, on the same structures, came within 0.02 eV of 18 r²SCAN barriers of closed-shell defects in hosts with a gap, on average, and 0.11 at worst.", "migration_barrier_eV": {"r2SCAN": 2.35}, "r2SCAN_barrier_is_for_travel": "in all three dimensions", "highest_hop_in_which_the_guest_moves": {"top_over_the_lowest_form_eV": {"r2SCAN": 2.32}, "top_over_its_own_lower_end_in_r2SCAN_as_relaxed_eV": 2.32}, "directions": {"about": "These are r²SCAN's as relaxed, and those by extent count from form A. Directions and planes are in the conventional cell, and stand for their equivalents, which together may span more dimensions than one path does. All but the lowest had a lighter search, and so are upper bounds.", "r2SCAN_barriers_by_extent_of_travel_eV": {"in all three dimensions": 2.35}}, "path": {"about": "Structures and energies here are r²SCAN's as relaxed, before the final single points, and energies count from form A. A letter stands for all of a form's copies by symmetry, and a hop may be taken either way. Up to five of the lowest forms are listed, with those on the path. Other atoms than those named may lie well off their sites.", "forms": {"A": {"r2SCAN_energy_eV": 0.0, "is": "B on a site of C, with a site of C empty 3.1 Å from its own. Nearest to the guest are 6 Ti at 2.20 to 2.23 Å."}, "B": {"r2SCAN_energy_eV": 0.19, "is": "B on a site of C, with a site of C empty 4.3 Å from its own. Nearest to the guest are 6 Ti at 2.12 to 2.22 Å."}, "C": {"r2SCAN_energy_eV": 0.48, "is": "B between the sites, which leaves two sites empty, 3.1 Å apart. Nearest to the guest are 2 C at 1.59 to 1.60 Å and 2 Ti at 2.09 Å."}, "D": {"r2SCAN_energy_eV": 1.08, "is": "B on a site of C, with a site of C empty 3.1 Å from its own. Nearest to the guest are 1 C at 1.59 Å."}, "E": {"r2SCAN_energy_eV": 1.32, "is": "B between the sites, which leaves two sites empty, 4.3 Å apart. Nearest to the guest are 3 C at 1.65 to 1.66 Å and 1 Ti at 2.03 Å."}}, "hops": [{"hop": 1, "between": ["A", "D"], "largest_moves": "C by 2.0 Å", "r2SCAN_energies_along_it_eV": [0.0, 1.39, 2.35, 2.2, 1.96, 1.59, 1.08], "is_the_highest": true}, {"hop": 2, "between": ["A", "C"], "largest_moves": "B by 1.9 Å", "r2SCAN_energies_along_it_eV": [0.0, 1.11, 2.32, 1.89, 0.94, 0.51]}], "a_sequence_of_hops_that_repeats": [1, 1, 2, 2], "at_the_highest_saddle": "Nearest to the guest are 1 C at 1.71 Å and 2 Ti at 2.11 to 2.13 Å."}, "r2SCAN_as_relaxed_by_sites_in_the_supercell_eV": {"128": 2.35}, "structures": {"about": "The cells are the host's r²SCAN ones. The atoms are those within 4.5 Å of the guest, in Å from it, as r²SCAN relaxed them. The saddle needn't lie beside the lowest form.", "space_group": "Fm-3m (225)", "conventional_cell_ang": [[4.328, 0.0, 0.0], [0.0, 4.328, 0.0], [0.0, 0.0, 4.328]], "supercell_ang": [[0.0, 8.655, 8.655], [8.655, 0.0, 8.655], [8.655, 8.655, 0.0]], "lowest_form": ["B 0.00 0.00 0.00", "Ti -0.12 2.20 0.00", "Ti 2.20 -0.12 0.00", "Ti -0.01 -0.01 -2.20", "Ti -0.01 -0.01 2.20", "Ti -0.02 -2.23 0.00", "Ti -2.23 -0.02 0.00", "C 2.15 -0.01 2.16", "C 2.15 -0.01 -2.16", "C -0.01 2.15 2.16", "C -0.01 2.15 -2.16", "C -2.17 2.15 0.00", "C 2.15 -2.17 0.00", "C -2.19 -0.02 -2.17", "C -0.02 -2.19 -2.17", "C -0.02 -2.19 2.17", "C -2.19 -0.02 2.17", "C -2.19 -2.19 0.00", "Ti -2.20 2.14 2.17", "Ti 2.14 -2.20 2.17", "Ti 2.14 -2.20 -2.17", "Ti -2.20 2.14 -2.17", "Ti -2.18 -2.18 2.16", "Ti -2.18 -2.18 -2.16", "Ti 2.14 2.14 -2.26", "Ti 2.14 2.14 2.26", "C 4.30 -0.01 0.00", "C -0.01 4.30 0.00", "C -0.02 -0.02 4.33", "C -0.02 -0.02 -4.33", "C -0.02 -4.35 0.00", "C -4.35 -0.02 0.00"], "highest_saddle": ["B 0.00 0.00 0.00", "C 1.22 0.10 -1.20", "Ti 2.02 -0.19 0.59", "Ti -0.61 -0.04 -2.03", "Ti -0.50 2.19 0.32", "Ti -0.39 -2.29 0.35", "Ti -0.36 -0.04 2.54", "Ti -2.62 -0.06 0.32", "C -0.46 2.17 -1.85", "C 1.79 -2.24 0.39", "C -0.44 -2.23 -1.83", "C 1.79 -0.05 2.60", "C -2.64 -0.05 -1.84", "C -0.38 2.11 2.49", "Ti 1.70 2.14 -1.88", "C -2.54 2.11 0.34", "Ti 1.72 -2.24 -1.77", "C -0.40 -2.21 2.51", "C -2.56 -2.21 0.35", "C -2.55 -0.05 2.49", "Ti 1.77 2.11 2.63", "Ti -2.61 2.13 -1.83", "Ti 1.77 -2.25 2.56", "Ti -2.59 -2.23 -1.82", "C 4.00 -0.05 0.38", "C -0.42 -0.05 -4.04", "Ti -2.57 2.10 2.51", "Ti -2.56 -2.20 2.50", "C -0.40 4.26 0.35", "Ti 4.01 -0.04 -1.77", "C -0.41 -4.36 0.35", "Ti 1.73 -0.05 -4.08"]}, "warnings_in_any_run_including_those_set_aside": {"cutoff_below_recommended": "The cutoff of 420 eV is below the recommended 500 eV.", "neb_end_point": "The last end point has a residual force of 0.137 eV/Å, so the barrier from this end point is underestimated."}, "run_times": ["a stretch of the search, which is many r²SCAN relaxations and elastic bands, in our DFT code, 4 runs (127 atoms): 2,346 to 6,073 s each on 16 vCPUs (AMD EPYC).", "r²SCAN single point, at the higher cutoff and on the finer mesh, in our DFT code, 4 runs (127 atoms): 340 to 435 s each on 16 vCPUs (AMD EPYC)."]}